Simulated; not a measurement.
{"series": "Films of ZrAu3 (space group Pmmn) with diffuse faces", "what_changes": "the face and the current's direction", "about": "These values are gathered from the members' own records, and the series may have further members that aren't given here. A pair of members is compared in the methods that have both. The methods disagree on it if two put it in opposite orders, each by more than any stated margin, and it's otherwise too close to tell if one is within that margin. Signs are counted likewise. A percentage is null where the mean size is within the margin. Agreement between methods doesn't show that they're right.", "quantities": [{"quantity": "the resistivity at 10 nm and 295 K, in µΩ cm", "methods_and_checks": ["Plane-wave PAW DFT, on perfect crystals, each at its functional's own 0 K lattice. Each film or square line is a flawless single crystal at 295 K, with the bulk's bands, and with walls that are assumed to scatter every electron diffusely. Grain boundaries, liners, surface states and confinement are left out, so the narrowest widths only show that model's limit. It's solved in the relaxation-time approximation, in which each state takes the transport time of the nearest patch of the Fermi surface in the bulk's full Boltzmann solution for scattering by phonons. A mean is over 192 evenly spread orientations, as for long grains in series. This model passed its lab check on elemental metals' films. With diffuse faces the main method differed from 16 measured rises in resistivity of thin single-crystal films, of 6 elemental metals and nearly all from one laboratory, by 39% on average (12 too low), where our limit for passing is 50%, and gave about half of the one magnet's. It differed from 12 less certain values by a factor of 1.5 on average. An earlier study of this model missed a stricter limit on more films. Lines are unchecked. No compound has a firm check. The indices count a conventional cell whose a, b and c are 4.84, 6.14 and 4.92 Å."], "members": [{"member": "(001), with the current along [100]", "r²SCAN": 37.1, "PBEsol": 32.9, "RPBE": 41.1, "r²SCAN with spin–orbit coupling": 44.9}, {"member": "(001), with the current at right angles to [100]", "r²SCAN": 22.9, "PBEsol": 19.8, "RPBE": 24.4, "r²SCAN with spin–orbit coupling": 28.6}, {"member": "(100), with the current along [001]", "r²SCAN": 50.4, "PBEsol": 48.3, "RPBE": 54.4, "r²SCAN with spin–orbit coupling": 58.1}, {"member": "(100), with the current at right angles to [001]", "r²SCAN": 25.1, "PBEsol": 22.3, "RPBE": 26.3, "r²SCAN with spin–orbit coupling": 31.0}, {"member": "(010), with the current along [100]", "r²SCAN": 46.1, "PBEsol": 43.0, "RPBE": 49.9, "r²SCAN with spin–orbit coupling": 54.0}, {"member": "(010), with the current at right angles to [100]", "r²SCAN": 52.9, "PBEsol": 51.0, "RPBE": 57.2, "r²SCAN with spin–orbit coupling": 59.2}, {"member": "(110), with the current along [001]", "r²SCAN": 51.1, "PBEsol": 48.9, "RPBE": 55.1, "r²SCAN with spin–orbit coupling": 58.4}, {"member": "(110), with the current at right angles to [001]", "r²SCAN": 29.5, "PBEsol": 26.1, "RPBE": 31.6, "r²SCAN with spin–orbit coupling": 37.0}, {"member": "(101), with the current along [010]", "r²SCAN": 24.4, "PBEsol": 21.5, "RPBE": 25.6, "r²SCAN with spin–orbit coupling": 30.2}, {"member": "(101), with the current at right angles to [010]", "r²SCAN": 47.6, "PBEsol": 44.4, "RPBE": 51.0, "r²SCAN with spin–orbit coupling": 56.0}, {"member": "(011), with the current along [100]", "r²SCAN": 41.4, "PBEsol": 37.9, "RPBE": 45.2, "r²SCAN with spin–orbit coupling": 49.5}, {"member": "(011), with the current at right angles to [100]", "r²SCAN": 36.4, "PBEsol": 33.9, "RPBE": 38.6, "r²SCAN with spin–orbit coupling": 43.6}, {"member": "(111), with the current along [10-1]", "r²SCAN": 47.6, "PBEsol": 44.4, "RPBE": 51.3, "r²SCAN with spin–orbit coupling": 55.7}, {"member": "(111), with the current at right angles to [10-1]", "r²SCAN": 29.0, "PBEsol": 26.0, "RPBE": 30.8, "r²SCAN with spin–orbit coupling": 35.8}], "agreement": {"margin": 0.4, "all methods": {"on_each_member's_sign": {"agree": 14, "disagree": 0}, "on_each_pair's_order": {"agree": 87, "disagree": 1, "too_close_to_tell": 3}}, "PBEsol against r²SCAN": {"on_each_member's_sign": {"agree": 14, "disagree": 0}, "on_each_pair's_order": {"agree": 88, "disagree": 1, "too_close_to_tell": 2}, "mean_difference": -2.94, "mean_absolute_difference_as_percent_of_the_mean_size": 7.6, "mean_absolute_difference_in_changes_between_members_as_percent_of_their_mean_size": 5.5}, "RPBE against r²SCAN": {"on_each_member's_sign": {"agree": 14, "disagree": 0}, "on_each_pair's_order": {"agree": 90, "disagree": 0, "too_close_to_tell": 1}, "mean_difference": 2.93, "mean_absolute_difference_as_percent_of_the_mean_size": 7.6, "mean_absolute_difference_in_changes_between_members_as_percent_of_their_mean_size": 10.5}, "r²SCAN with spin–orbit coupling against r²SCAN": {"on_each_member's_sign": {"agree": 14, "disagree": 0}, "on_each_pair's_order": {"agree": 89, "disagree": 0, "too_close_to_tell": 2}, "mean_difference": 7.18, "mean_absolute_difference_as_percent_of_the_mean_size": 18.6, "mean_absolute_difference_in_changes_between_members_as_percent_of_their_mean_size": 8.4}}}]}